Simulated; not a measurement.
{"formula": "CaSnSeS", "space_group": "Pmm2", "property": "spin–orbit splittings at the band edges", "method": {"name": "r²SCAN with spin–orbit coupling", "program": "dft", "known_error": "In our tests on 11 semiconductors with no atom heavier than tellurium, r²SCAN's split-off energies were typically 5% under the measured ones (in Carrier and Wei, arXiv:cond-mat/0403409), while its gaps are usually too narrow, and its spin splittings have had only one test against measurement (Sakano et al., arXiv:1205.3005)."}, "notes": ["The bands, and so the gap, were made self-consistent with spin–orbit coupling, with no atom moved.", "The remaining notes are on the crystal's structure and ground state.", "With spin–orbit coupling a gap in r²SCAN+rVV10 is usually too narrow, so it needn't be nearer the real one than the gap without."], "caution": "The crystal's structure or ground state is in some doubt; see the notes after the results.", "values": {"r²SCAN_gap_without_the_coupling_eV": 0.13, "r²SCAN_gap_with_the_coupling_eV": 0.0}, "structure": {"cell": {"a": 4.124, "b": 5.866, "c": 4.182}, "sites": [["Ca", "1a", 0, 0, 0], ["Sn", "1d", 0.5, 0.5, 0.4677], ["Se", "1c", 0.5, 0, 0.497], ["S", "1b", 0, 0.5, 0.033]], "relaxed_in": "r²SCAN+rVV10", "starting_structure": "a calculated one from the Alexandria database"}, "ground_state": {"method": "r²SCAN+rVV10", "program": "dft", "energy_above_hull_meV_per_atom": 82, "magnetic_order": "none"}, "notes_on_the_results": {"notes": ["With the coupling any gap is under 0.05 eV in this functional, so there are no band edges to tell of.", "HSE06 with the coupling keeps a gap, of 0.13 eV.", "The remaining notes are on the crystal's structure and ground state.", "In r²SCAN+rVV10, a gap as narrow as this crystal's is often half the real one, or less."]}, "run_times": {"this_property": ["r²SCAN single point, 2 runs (4 atoms): 7 s (96 k-points) and 10 s (392 k-points) on 4 vCPUs (AMD EPYC).", "r²SCAN single point with band energies, 3 runs (4 atoms, 216 k-points): from 8 s (bands at 11 k-points) to 22 s (bands at 222 k-points) on 4 vCPUs (AMD EPYC), summing to 39 s.", "r²SCAN+SOC single point with band energies (4 atoms, 150 k-points, with a search for the band edges over many further k-points): 26 s on 16 vCPUs (AMD EPYC).", "Together these used 11 vCPU-minutes."]}}